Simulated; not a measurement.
{"formula": "AgBSe2", "space_group": "C2/c", "property": "effective masses", "method": {"name": "r²SCAN+rVV10 without spin–orbit coupling or phonons, as the bare bands' conductivity masses, averaged over each edge's carriers at 300 K", "program": "The DFT code and BoltzTraP2 26.3.1", "known_error": "In our tests against HSE06 with spin–orbit coupling, r²SCAN's mean masses were 8% off for the electrons of 12 semiconductors and 13% off for the holes of nine, which were mostly too light."}, "notes": ["By the lengths of its bonds it only just counts as layered, so the mass within its layers needn't be that of separate sheets.", "A carrier's mass is the harmonic mean over directions.", "The distance to the next band is the least at one k-point, among the states within 0.1 eV of the edge.", "Coordinates of k are in the reciprocal axes of the conventional cell.", "The remaining notes are on the crystal's structure and ground state.", "r²SCAN+rVV10 puts Cu's and Ag's filled d levels too high, so such a compound's gap is typically 0.6 to 1.1 eV too narrow, and can close."], "caution": "Some of these results are doubtful; see the notes after them.", "values": {"electron_mass_mₑ": 0.63, "electron_masses_by_direction_mₑ": {"at 15° from c": 0.47, "at 15° from the normal to the bc plane": 0.64, "along b": 0.9}, "electron_mass_within_layers_mₑ": 0.54, "electron_density_of_states_mass_mₑ": 1.6, "effective_density_of_conduction_states_at_300_K_per_cm3": 5.1e+19, "conduction_bottom_at": "near k = (0.27, 1, −0.27)", "distance_to_the_next_conduction_band_eV": 0.12, "hole_mass_mₑ": 0.62, "hole_masses_by_direction_mₑ": {"at 17° from the normal to the bc plane": 0.38, "at 17° from c": 0.64, "along b": 1.7}, "hole_mass_within_layers_mₑ": 0.47, "hole_density_of_states_mass_mₑ": 1.2, "effective_density_of_valence_states_at_300_K_per_cm3": 3.5e+19, "valence_top_at": "near k = (0.5, 0, 0.13)", "distance_to_the_next_valence_band_eV": 0.74}, "structure": {"cell": {"a": 8.264, "b": 8.425, "c": 5.49, "beta": 124.55}, "sites": [["Ag", "4e", 0, 0.0447, 0.25], ["B", "4e", 0, 0.492, 0.25], ["Se", "8f", 0.16, 0.3693, 0.6454]], "relaxed_in": "r²SCAN+rVV10", "starting_structure": "a calculated one from the Alexandria database"}, "ground_state": {"method": "r²SCAN+rVV10", "program": "dft", "energy_above_hull_meV_per_atom": 86, "magnetic_order": "none"}, "notes_on_the_results": {"notes": ["HSE06 puts the conduction bottom near k = (0.18, 0, −0.56), so the electrons' masses may differ from these.", "The remaining notes are on the crystal's structure and ground state.", "The crystal's relaxation moved far from the starting structure.", "Another structure of this formula, one built by analogy with a form of CuBSe₂, in space group I-42d, lies 41 meV per atom below the crystal."]}, "run_times": {"this_property": ["r²SCAN+rVV10 single point with band energies, 5 runs (8 atoms, 60 k-points): from 7 s (bands at 109 k-points) to 9 s (bands at 320 k-points) on 16 vCPUs (AMD EPYC), summing to 40 s.", "r²SCAN+rVV10 single point with band energies (8 atoms, 60 k-points, bands at 2 k-points): 8 s on 4 vCPUs (AMD EPYC).", "BoltzTraP2, band interpolation and Boltzmann transport (8 atoms, 3 bands, 599 irreducible k-points): 8 s on 4 vCPUs (Intel Xeon).", "Together these used 12 vCPU-minutes."]}}